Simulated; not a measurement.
{"formula": "TiV6Ga", "space_group": "Amm2", "property": "orbital make-up of the electronic states", "method": {"name": "r²SCAN, with Löwdin's projections of the states", "program": "our DFT code", "known_error": "In our tests on 61 crystals, our DFT code and VASP agreed within 0.05 eV on a centre and 1 point on a share nine times in ten, but another choice of orbitals often changes a share by 10 to 60% of itself, and typically moves a centre by 0.1 eV, or by 0.3 for an early metal's d and 0.7 for a metal's p."}, "notes": ["Our DFT code projects the states on free atoms' orbitals, made orthogonal by Löwdin's method, and our own script averages over energy, so counts and shares are approximate.", "A shell's centre is the mean energy of the middle 80% of its filled states, over all its element's atoms, and its marks are the means around their 10% and 90% points. Its count includes its share of the bonds, so a formally empty shell has one too.", "Energies are from the Fermi level, and states are counted down to −17 eV. A shell may have gaps between its marks, so its centre is a mean and needn't be a level. Weight in a distant band can pull a mark far out, and the centre too.", "Densities of states are of both spins, and are converged to about 5%, except beside narrow peaks and in dips. Those at the Fermi level are averaged over about 0.1 eV, so beside a steep edge they take in its tail.", "The rest of the states lies in shells that aren't named, such as most elements' outer s, or in no orbital, as between the atoms. Most metals' empty p shells aren't projected on, so their neighbours' counts and shares take in part of that weight.", "The remaining notes are on the crystal's structure and ground state.", "r²SCAN can give a metal moments that are too large, or that the real one lacks, and can choose the wrong order."], "structure": {"cell": {"a": 4.237, "b": 6.14, "c": 8.681}, "sites": [["Ti", "2a", 0, 0, 0], ["V", "2a", 0, 0, 0.4884], ["V", "2b", 0.5, 0, 0.7498], ["V", "4d", 0, 0.2244, 0.7461], ["V", "4e", 0.5, 0.2392, 0.4974], ["Ga", "2b", 0.5, 0, 0.2443]], "relaxed_in": "r²SCAN", "starting_structure": "a calculated one from the Alexandria database"}, "values": {"filled_shells": {"Ti 3d": {"electrons_per_atom": 3.0, "centre_eV": -1.55, "lower_mark_eV": -3.2, "upper_mark_eV": -0.4}, "V 3d": {"electrons_per_atom": 4.0, "centre_eV": -1.48, "lower_mark_eV": -3.0, "upper_mark_eV": -0.4}, "Ga 4s": {"electrons_per_atom": 1.2, "centre_eV": -7.18, "lower_mark_eV": -8.2, "upper_mark_eV": -3.9}, "Ga 4p": {"electrons_per_atom": 2.9, "centre_eV": -2.82, "lower_mark_eV": -4.7, "upper_mark_eV": -0.8}}, "states_at_the_fermi_level_per_eV_per_atom": 0.84, "mean_states_per_eV_per_atom_in_ranges_from_the_fermi_level": {"−1.5 to 0 eV": 1.4, "−0.3 to 0 eV": 0.9, "0 to 0.3 eV": 0.88, "0 to 1.5 eV": 0.89}, "shares_at_the_fermi_level_percent": {"V 3d": 75, "Ti 3d": 11, "Ga 4p": 3, "the rest": 10}, "states_at_the_fermi_level_per_eV_per_atom_of_its_element": {"Ti 3d": 0.77, "V 3d": 0.84, "Ga 4s": 0.018, "Ga 4p": 0.21}}, "ground_state": {"method": "r²SCAN", "program": "our DFT code", "energy_above_hull_meV_per_atom": 65, "magnetic_order": "antiferromagnetic"}, "notes_on_the_results": {"notes": ["Within 1.5 eV of the Fermi level the density of states, per eV and atom and averaged over about 0.1 eV, is highest (1.96) at −1.10 eV. It stays above half of that from −1.73 to −0.23 eV, which reaches beyond those 1.5 eV. Within 1.5 eV of the Fermi level it is lowest (0.72) at +0.70 eV."]}, "run_times": {"this_property": ["Our DFT code, r²SCAN single point with density of states (8 atoms, 441 k-points, 2,704-point k-mesh for the density of states, spin-polarised): 2.3 min on 16 vCPUs (AMD EPYC)."]}}